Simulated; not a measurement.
{"formula": "InS", "space_group": "R3m", "property": "point defect", "of": {"defect": "Cl on S's site", "site": ["S", "3a", 0, 0, 0.2853]}, "method": {"name": "r²SCAN+rVV10 supercell at one k-point, searched from several starting structures in PBEsol, corrected for its size, and set against HSE06's band edges", "program": "VASP 6.6.1, with our DFT code for the band edges and the permittivity, and pydefect 0.10.1 for the correction"}, "notes": ["Charges from +1 to −1 were calculated, in a supercell of 48 atoms whose images lie 11.4 Å apart. There, at one mean-value k-point, away from Γ, VASP relaxed eleven defect structures with PBEsol, and then, with r²SCAN+rVV10, the best at each charge that the defect held. A relaxation stops, often at its first step in the second functional, once it is predicted to gain under 4 meV more in the first or 8 meV in the second, and that gain is counted. One that runs out of steps may have up to 50 meV left. The size correction (after Kumagai and Oba) uses a static permittivity of 6.7 to 9.8 by axis. Of two sites it is on the one that is lowest at a charge of +1, by 0.01 eV in PBEsol. Its other charges were started only there, and on another site its levels may differ.", "Only the nearest neighbours are listed, so longer bonds may be left out.", "The remaining notes are on the crystal's structure and ground state.", "The gap in r²SCAN+rVV10 is typically 20 to 30% too narrow, by our tests."], "caution": "Some of these results are doubtful; see the notes after them.", "values": {"host_band_gap_eV": 1.66, "stable_charges": [1, -1], "further_charges_may_be_stable": true, "transition_levels": [{"charges": "+1/-1", "above_valence_band_eV": 1.53, "below_conduction_band_eV": 0.13}], "formation_energy_with_fermi_level_at_valence_band_top_eV": {"+1": -0.27, "-1": 2.78}, "formation_energy_with_fermi_level_in_mid_gap_eV": 0.56, "growth_for_these_energies": {"favours_the_defect": "most", "chemical_potentials_from_elements_at_0_K_eV": {"Cl": -2.02, "S": -1.39}, "in_equilibrium_with": ["elemental In", "solid In₇Cl₉ from the Materials Project"]}}, "structure": {"cell": {"a": 3.869, "c": 24.354}, "sites": [["In", "3a", 0, 0, 0], ["In", "3a", 0, 0, 0.1146], ["S", "3a", 0, 0, 0.2853], ["S", "3a", 0, 0, 0.4959]], "relaxed_in": "r²SCAN+rVV10", "starting_structure": "a calculated one from the Open Quantum Materials Database"}, "ground_state": {"method": "r²SCAN+rVV10", "program": "our DFT code", "energy_above_hull_meV_per_atom": 14, "magnetic_order": "none"}, "notes_on_the_results": {"notes": ["Aligned by the mean electrostatic potential, HSE06's valence-band top lies 0.27 eV below r²SCAN+rVV10's, and its conduction-band bottom 0.16 eV above r²SCAN+rVV10's, whose gap is 1.22 eV with the supercell's settings. Unless it is said below, a deep level stays put while those edges move, so its depth changes by that edge's shift.", "The level (+1/−1) takes more than one electron at once, but there the charge 0 lies 0.09 eV higher by a hydrogen-like estimate, so near that a negative U isn't shown.", "At a charge of +1, it has 3 In at 2.67 Å, where S had 3 In at 2.52 Å. At a charge of −1, it has 2 In at 2.48 to 2.92 Å, where S had 3 In at 2.52 Å (of which 1 In is now 3.03 Å away), and lies 0.9 Å off the site.", "Cl₂ is taken as no richer than at 1000 K and 1 bar, and all else is at 0 K. With the Fermi level less than 0.27 eV above the valence-band top its energy is below zero, so it would form until it had pushed the Fermi level back.", "The remaining notes are on the crystal's structure and ground state.", "The crystal lies 14 meV per atom above another structure of this formula, a measured one (COD 1540925) in space group Pnnm."], "on_the_method": {"known_error": "Twenty donors' levels were 0.15 eV from measured ones on average, but the seven deeper than 0.1 eV were 0.4 off and the worst 1.4; formation energies were 0.5 eV off for Schottky and Frenkel pairs, nearly all in halides, and a like calculation of neutral oxygen vacancies was 0.8 eV off."}}, "run_times": {"this_property": ["Our DFT code, r²SCAN single point, 2 runs (4 atoms): 6 s (100 k-points) and 9 s (432 k-points) on 4 vCPUs (AMD EPYC).", "Our DFT code, r²SCAN single point with band energies, 2 runs (4 atoms, 100 k-points): 6 s (bands at 3 k-points) and 9 s (bands at 82 k-points) on 4 vCPUs (AMD EPYC).", "Our DFT code, HSE06 single point with band energies (4 atoms, 196 k-points, bands at 1 k-point): 36 s on 16 vCPUs (AMD EPYC).", "Our DFT code, r²SCAN single point with band energies (4 atoms, 256 k-points, bands at 4 k-points): 6 s on 4 vCPUs (AMD EPYC).", "Our DFT code, r²SCAN DFPT Γ-point phonons, permittivity and Born charges with their ground state (4 atoms, 256 k-points, 1,372-point k-mesh for the density and further k-points of its own for the field's response): 35 s on 16 vCPUs (AMD EPYC).", "pydefect, finite-size charge corrections, 10 runs: 2 s each on 4 vCPUs (Intel Xeon), summing to 20 s.", "Its runs, timed or not, include those on the perfect crystal, and any on an element, but not those behind its hull of competing phases."]}}